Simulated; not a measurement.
{"formula": "Rb2Pb(SeO4)2", "space_group": "R-3m", "property": "electronic permittivity and Born charges", "method": {"name": "HSE06 perturbation theory, with the ions held, on the structure from r²SCAN", "program": "dft", "known_error": "In our tests of HSE06 on 19 crystals without moments, the electronic permittivity was typically 2% from the measured one, and at worst 35% too low."}, "notes": ["The indices and the reflectance, at normal incidence, hold well below the gap and above the vibrations, and the polarisability is by Clausius and Mossotti's relation. A single permittivity is a mean over directions, and the single index and the reflectance follow from the mean electronic permittivity. The principal indices are listed lowest first, and the birefringence is their spread.", "Tensors have x along a and y in the plane of a and b, and a Born tensor is that of the atom at its site's listed position, with a row for each direction of the field. An element's sites are numbered in the structure's order.", "The structure's stability wasn't tested in HSE06.", "The values leave out spin–orbit coupling.", "The remaining notes are on the crystal's structure and ground state.", "The gap in r²SCAN is typically 20 to 30% too narrow, by our tests.", "With spin–orbit coupling a gap in r²SCAN is usually too narrow, so it needn't be nearer the real one than the gap without."], "structure": {"cell": {"a": 5.783, "c": 21.987}, "sites": [["Rb", "6c", 0, 0, 0.1988], ["Pb", "3a", 0, 0, 0], ["Se", "6c", 0, 0, 0.3975], ["O", "6c", 0, 0, 0.3232], ["O", "18h", 0.1556, 0.8444, 0.5771]], "relaxed_in": "r²SCAN", "starting_structure": "a calculated one from the Materials Cloud three-dimensional crystals database, as copied in the data set Massive Atomic Diversity"}, "values": {"electronic_permittivity": 2.96, "refractive_index": 1.72, "principal_refractive_indices": [1.668, 1.748, 1.748], "birefringence": 0.08, "reflectance_below_the_gap": 0.07, "electronic_polarisability_Å3_per_formula_unit": 20.0, "electronic_permittivity_tensor": [[3.05, 0, 0], [0, 3.05, 0], [0, 0, 2.78]], "born_charges_e": [{"site": "Rb", "mean": 1.36, "tensor": [[1.23, 0, 0], [0, 1.23, 0], [0, 0, 1.61]]}, {"site": "Pb", "mean": 3.15, "tensor": [[3.31, 0, 0], [0, 3.31, 0], [0, 0, 2.82]]}, {"site": "Se", "mean": 3.34, "tensor": [[3.81, 0, 0], [0, 3.81, 0], [0, 0, 2.4]]}, {"site": "O1", "mean": -1.38, "tensor": [[-1.29, 0, 0], [0, -1.29, 0], [0, 0, -1.58]]}, {"site": "O2", "mean": -1.63, "tensor": [[-2.15, 0.59, -0.08], [0.59, -1.46, 0.05], [0.01, -0.01, -1.28]]}]}, "ground_state": {"method": "r²SCAN", "program": "dft", "energy_above_hull_meV_per_atom": 0, "magnetic_order": "none"}, "run_times": {"this_property": ["HSE06 single point (13 atoms, 16 k-points): 8 s on 16 vCPUs (AMD EPYC).", "HSE06 DFPT permittivity and Born charges with their ground state (13 atoms, 16 k-points, further k-points of its own for the field's response): 46 s on 16 vCPUs (AMD EPYC).", "Together these used 14 vCPU-minutes."]}}